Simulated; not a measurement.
{"film": "amorphous Ga₂O₃", "defect": "one added H", "method": "Plane-wave PAW DFT in VASP 6.6.1, with the potentials In_d, Ga_d_GW, Zn, O and H, at 450 eV, in a periodic amorphous cell of about 72 metal atoms, made self-consistent at the one k-point (¼, ¼, ¼). Each run begins with a rough one in PBEsol, which in a charged cell gives a BRMIX warning, as it starts from neutral atoms. Every run is a single point at a structure that r²SCAN relaxed in our DFT code, in a cell that a learned potential had quenched. A defect's structure is a minimum from a search about one site. It needn't be the lowest there, nor its charge the stable one. The cell has one defect for about 100 O, and a uniform background cancels any charge. Its O are matched to the perfect film's by the least movement, which also names any vacant site, and a distance from the defect is from the nearest of that site and its H. The O K edge is the absorption of X-rays by one O's 1s electron, in the dipole approximation, as the mean of three polarisations. The cell is made self-consistent, without spin, with a whole 1s electron or half of one taken from that O and from the cell, in the meta-GGA r²SCAN or LAK. With that density held, the empty levels are found at four special k-points. A line's energy is its level, plus the cost in total energy of the whole hole in the same functional, plus one constant for each method, which puts crystalline ZnO's highest peak at 537.6 eV, the median of seven published spectra, which span 1.1 eV. Lines are Gaussians, 1 eV wide at half height, and there are no vibrations or excitations of a second electron. Everything is for 528 to 548 eV. The edge is where the cross-section first reaches 0.25 Mb, the mean energy is weighted by it, and a peak is a maximum that stands out by 3% of the highest. An initial-state shift is the depth of r²SCAN's 1s level with no hole, less the mean in the perfect cell. For that, the levels of the half of the atoms that lie furthest from the defect are aligned with the perfect cell's. The O is the hydroxyl's, or at a vacancy the one within 4 Å whose level the vacancy changes most, up or down. It's compared with the O at the same site of the perfect film. A film's spectrum would be the mean over all its O. The initial-state shifts aren't corrected for the charged defect's periodic images or background. In, Ga and Zn count as bonded to O within 2.65, 2.35 and 2.5 Å, and to H within 2.45, 2.2 and 2.25, and H to O within 1.3.", "film's_making": "The film is modelled by 8 cubic, periodic and stoichiometric cells of 180 atoms, with no surface and no hydrogen of their own. A learned potential cooled each from a melt, at 10 K/ps from 1,900 to 700 K, at no pressure. r²SCAN relaxed the cells to zero pressure, though a cube keeps a shear stress of about 1 GPa, and aged them: it put a vacancy (neutral, and +2) or a proton at each O, or a hydride beside each metal atom, relaxed, undid that and relaxed again, and kept any form that was over 0.04 eV lower with no O–O or metal–metal bond. A wider search can still find lower ones. A sputtered or ALD film isn't made so, and its structure may differ.", "known_errors": "At three sites in r²SCAN with a whole hole, a 3×3×3 mesh in place of the four k-points changed the cross-section by 1% on average, and moved the edge and peaks by at most 0.1 eV, though a faint peak can come or go. No larger cell was tried, and no second code has repeated a spectrum.", "lab_check": "Six measured peaks of crystalline β-Ga₂O₃, In₂O₃ and Mg(OH)₂ were compared with our nearest ones. On the scale that we had fixed beforehand, from the highest peaks of ZnO and MgO, r²SCAN's with a whole hole were 1.0 eV off on average, or 30% of the peaks' spacing, which misses our bar of 15%. That matched different peaks of MgO, so after seeing the spectra we set the scale here on ZnO alone. On it the miss is 0.5 eV (15%) with a whole hole in either functional, which is no fresh test. Half a hole does as well on the oxides, but gives no separate first peak in the hydroxide. The heights weren't checked, and we found no measured spectrum of a film like these or of a defect.", "series": "O K edges: added H atoms in amorphous Ga₂O₃", "cell": {"name": "cell 2, site 154", "atoms_with_no_defect": "Ga72 O108", "side_Å": 12.88, "film's_density_g/cm³": 5.26}, "charge": "+1", "hydrogen_is": "a hydroxyl", "atoms_within_4_Å_of_the_defect_or_described_below,_by_their_numbers_in_this_cell,_xyz_in_Å": "H 180: 0.00 0.00 0.00; O 154: -0.93 0.06 0.27; Ga 16: -1.83 1.29 -0.97; Ga 46: -1.14 -0.07 2.19; O 98: 0.27 1.26 2.42; O 138: 2.44 -0.24 -1.26; O 162: 1.90 2.05 0.08; O 125: -0.82 0.97 -2.54; O 155: -0.81 2.72 -0.18; Ga 37: 0.29 2.69 1.29; O 111: 0.28 -1.19 2.95; Ga 27: 2.27 1.66 -1.73; O 120: -3.19 -0.24 -1.06; Ga 56: 1.57 0.16 3.00; O 92: -2.42 -1.47 1.94; Ga 51: 3.51 -0.44 0.21; O 83: 0.72 -1.53 -3.21; Ga 70: -0.90 -0.60 -3.49; O 99: 3.04 -0.35 2.03; O 105: 1.75 -3.28 -0.72; Ga 61: -3.58 -1.17 0.52; O 100: -2.49 1.01 2.91", "O": "atom 154", "is": "a hydroxyl's O", "neighbours_(and_how_many_O_each_metal_has)": "Ga at 1.94 Å (5 O), Ga at 1.97 Å (5 O); H at 0.968 Å", "from_the_defect_Å": 0.97, "in_the_perfect_film": "Ga at 1.85 Å (5 O), Ga at 1.85 Å (5 O), Ga at 1.96 Å (5 O)", "moved_from_there_Å": 0.62, "initial-state_shift_in_r²SCAN_eV": 0.94, "of_which_the_change_from_the_perfect_film_eV": 1.39, "absorption_in_the_perfect_film": {"cross-section_in_Mb_at_every_0.5_eV_from_528_eV": {"r²SCAN, whole hole": "0.00 0.00 0.00 0.00 0.00 0.00 0.00 0.01 0.06 0.16 0.34 0.63 0.95 1.06 1.00 0.89 0.84 0.80 0.81 0.73 0.61 0.67 0.77 0.78 0.70 0.63 0.61 0.55 0.46 0.41 0.41 0.42 0.42 0.41 0.42 0.43 0.44 0.47 0.49 0.47 0.43", "r²SCAN, half a hole": "0.00 0.00 0.00 0.00 0.00 0.00 0.01 0.03 0.08 0.16 0.27 0.44 0.69 1.00 1.06 0.91 0.84 0.86 0.85 0.73 0.72 0.86 1.00 1.03 0.91 0.82 0.74 0.64 0.56 0.55 0.57 0.55 0.50 0.49 0.52 0.51 0.53 0.54 0.54 0.51 0.51", "LAK, whole hole": "0.00 0.00 0.00 0.00 0.00 0.00 0.00 0.02 0.06 0.18 0.37 0.66 0.97 1.10 1.03 0.88 0.80 0.76 0.77 0.66 0.55 0.62 0.71 0.71 0.64 0.59 0.57 0.52 0.46 0.44 0.45 0.45 0.42 0.40 0.41 0.42 0.42 0.44 0.46 0.45 0.41"}, "peaks_in_eV_(and_Mb)": {"r²SCAN, whole hole": "534.5 (1.06), 539.3 (0.79), 547.0 (0.49)", "r²SCAN, half a hole": "534.8 (1.08), 539.3 (1.04), 546.6 (0.54)", "LAK, whole hole": "534.5 (1.10), 539.2 (0.73), 547.1 (0.47)"}, "edge_eV": {"r²SCAN, whole hole": 532.78, "r²SCAN, half a hole": 532.94, "LAK, whole hole": 532.72}, "mean_energy_eV": {"r²SCAN, whole hole": 539.28, "r²SCAN, half a hole": 539.69, "LAK, whole hole": 539.22}}, "absorption_with_the_defect": {"cross-section_in_Mb_at_every_0.5_eV_from_528_eV": {"r²SCAN, whole hole": "0.00 0.00 0.00 0.00 0.00 0.00 0.00 0.00 0.00 0.00 0.03 0.11 0.22 0.48 1.04 1.57 1.61 1.34 1.00 0.85 0.86 0.81 0.72 0.69 0.71 0.70 0.68 0.68 0.63 0.56 0.51 0.44 0.41 0.42 0.40 0.37 0.35 0.38 0.44 0.46 0.47", "r²SCAN, half a hole": "0.00 0.00 0.00 0.00 0.00 0.00 0.00 0.00 0.00 0.00 0.01 0.04 0.10 0.20 0.34 0.56 0.90 1.26 1.24 1.07 1.08 1.08 1.03 0.99 0.92 0.90 0.92 0.93 0.88 0.81 0.68 0.55 0.52 0.51 0.46 0.42 0.42 0.48 0.51 0.52 0.53", "LAK, whole hole": "0.00 0.00 0.00 0.00 0.00 0.00 0.00 0.00 0.00 0.01 0.07 0.22 0.33 0.60 1.14 1.46 1.36 1.19 0.97 0.86 0.85 0.78 0.68 0.63 0.63 0.65 0.65 0.66 0.62 0.55 0.50 0.45 0.42 0.44 0.42 0.38 0.35 0.36 0.42 0.44 0.44"}, "peaks_in_eV_(and_Mb)": {"r²SCAN, whole hole": "535.7 (1.65)", "r²SCAN, half a hole": "536.7 (1.31), 538.2 (1.10)", "LAK, whole hole": "535.5 (1.46)"}, "edge_eV": {"r²SCAN, whole hole": 534.08, "r²SCAN, half a hole": 534.7, "LAK, whole hole": 533.62}, "mean_energy_eV": {"r²SCAN, whole hole": 539.54, "r²SCAN, half a hole": 540.43, "LAK, whole hole": 539.48}}, "change_from_the_perfect_film_eV": {"edge": {"r²SCAN, whole hole": 1.3, "r²SCAN, half a hole": 1.77, "LAK, whole hole": 0.9}, "mean energy": {"r²SCAN, whole hole": 0.26, "r²SCAN, half a hole": 0.74, "LAK, whole hole": 0.26}}, "run_times": ["r²SCAN ground state, with core levels and field gradients, in VASP, 2 runs (180 to 181 atoms): 594 to 688 s each on 16 vCPUs (AMD EPYC).", "r²SCAN single point with a core hole, and its absorption at that density, in VASP, 2 runs (180 to 181 atoms): 1,279 to 2,460 s each on 16 vCPUs (AMD EPYC, Intel Xeon).", "r²SCAN single point with half a core hole, and its absorption at that density, in VASP, 2 runs (180 to 181 atoms): 2,082 to 2,361 s each on 16 vCPUs (AMD EPYC).", "LAK single point with a core hole, and its absorption at that density, in VASP, 2 runs (180 to 181 atoms): 1,349 to 2,311 s each on 16 vCPUs (Intel Xeon).", "LAK ground state, with core levels and field gradients, in VASP, 2 runs (180 to 181 atoms): 646 to 1,126 s each on 16 vCPUs (AMD EPYC)."]}